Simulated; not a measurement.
{"formula": "YMg2ZnSn2", "space_group": "Pmc2_1", "property": "electric field gradients and quadrupole couplings", "method": {"name": "r²SCAN", "program": "dft", "known_error": "In our tests on 74 crystals, 83 quadrupole couplings of various elements lay typically 10% from the measured ones, and within 25% four times in five, though small ones can be far off."}, "notes": ["The gradients are for atoms at rest. Vzz is the tensor's principal value of largest size. A coupling is the size of eQVzz/h, for the isotope's tabulated quadrupole moment Q (Stone, IAEA, INDC(NDS)-0833, 2021). A site's number counts its element's sites in the structure's order.", "Spin–orbit coupling is left out, which can move the gradients at and beside Sn. In our tests it moved some heavy elements' by next to nothing, and Bi's in Bi₂Se₃ by over half."], "caution": "Some of these results are doubtful; see the notes after them.", "values": {"sites": {"Y": {"Vzz_1e21_V_per_m2": -2.69, "asymmetry": 0.92}, "Mg1": {"Vzz_1e21_V_per_m2": -0.6, "asymmetry": 0.56, "isotope": "25Mg", "quadrupole_coupling_size_MHz": 2.87, "highest_NQR_line_MHz": 0.818}, "Mg2": {"Vzz_1e21_V_per_m2": -0.57, "asymmetry": 0.67, "isotope": "25Mg", "quadrupole_coupling_size_MHz": 2.74, "highest_NQR_line_MHz": 0.767}, "Zn": {"Vzz_1e21_V_per_m2": 2.19, "asymmetry": 0.78, "Vzz_axis": "at 80° to its shortest bond (to Sn)", "isotope": "67Zn", "quadrupole_coupling_size_MHz": 6.45, "highest_NQR_line_MHz": 1.77}, "Sn1": {"Vzz_1e21_V_per_m2": -10.9, "asymmetry": 0.05}, "Sn2": {"Vzz_1e21_V_per_m2": 12.2, "asymmetry": 0.83}}}, "structure": {"cell": {"a": 4.429, "b": 8.635, "c": 7.34}, "sites": [["Y", "2a", 0, 0.0515, 0], ["Mg", "2a", 0, 0.3341, 0.3768], ["Mg", "2b", 0.5, 0.4292, 0.0571], ["Zn", "2b", 0.5, 0.1812, 0.6689], ["Sn", "2a", 0, 0.349, 0.7701], ["Sn", "2b", 0.5, 0.1365, 0.2829]], "relaxed_in": "r²SCAN", "starting_structure": "a calculated one from the Alexandria database"}, "ground_state": {"method": "r²SCAN", "program": "dft", "energy_above_hull_meV_per_atom": 118, "magnetic_order": "none"}, "notes_on_the_results": {"notes": ["At Y, Mg1, Mg2, Sn1 and Sn2, a coarser mesh of k-points may change the gradient by up to a quarter, or by 0.04 × 10²¹ V/m² where it is small.", "Where the asymmetry is near 1, Vzz's sign and axis say little."]}, "run_times": {"this_property": ["r²SCAN single point with electric field gradients, 2 runs (12 atoms): 10 s (320 k-points) and 29 s (672 k-points) on 16 vCPUs."]}}